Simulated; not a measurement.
{"formula": "Rb3Cu2FeCl9", "space_group": "C2/m", "property": "altermagnetism and spin splitting", "method": {"name": "r²SCAN+U (U = 3 eV on Cu and 2.5 eV on Fe)", "program": "dft", "known_error": "Its classing of a given order agreed with a second analysis for all 137 antiferromagnets in our tests, so it is as sure as the calculated order and structure."}, "notes": ["These values belong to the calculated collinear order, which may well not be the real one, and another order would have others.", "The remaining notes are on the crystal's structure and ground state.", "r²SCAN+U can choose the wrong magnetic order, or give one to a crystal that really has none."], "caution": "The crystal's structure or ground state is in some doubt; see the notes after the results.", "structure": {"cell": {"a": 12.521, "b": 6.799, "c": 8.613, "beta": 94.96}, "sites": [["Rb", "2a", 0, 0, 0], ["Rb", "4i", 0.3332, 0, 0.6714], ["Cu", "4i", 0.3429, 0, 0.1453], ["Fe", "2c", 0, 0, 0.5], ["Cl", "2b", 0, 0.5, 0], ["Cl", "4e", 0.25, 0.25, 0], ["Cl", "4i", 0.1465, 0, 0.3455], ["Cl", "8j", 0.0895, 0.2526, 0.6633]], "relaxed_in": "r²SCAN+U (U = 3 eV on Cu and 2.5 eV on Fe)", "starting_structure": "a calculated one from the Alexandria database"}, "values": {"is_altermagnet": false, "largest_spin_moment_within_a_sphere_μB": 3.99}, "ground_state": {"method": "r²SCAN+U", "program": "dft", "energy_above_hull_meV_per_atom": 18, "magnetic_order": "antiferromagnetic", "kind_of_order_is_decided_in_this_method": false}, "notes_on_the_results": {"notes": ["In the calculated order, spins are parallel out to 6.80 Å, and opposed in all of the Fe–Fe pairs at 7.12 Å and in all at 8.61 Å. The real crystal's pattern can be another.", "It isn't an altermagnet, since a translation takes one spin's atoms to the other's, which makes the two spins' bands the same at every k-point. None of the orders that were searched is one.", "The remaining notes are on the crystal's structure and ground state.", "The crystal's relaxation began in space group P-3m1 with 15 atoms in the primitive cell, and didn't keep that symmetry.", "The magnetic order is undecided, since the states that were compared may fill their orbitals differently.", "The crystal comes out as a metal with its U, which suits insulators: a U favours moments, and an order of charges or orbitals that would open a gap can be missed."]}}